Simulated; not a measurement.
{"formula": "Fe2Ge", "space_group": "Pnma", "property": "magnetic ground state among collinear orders", "method": {"name": "r²SCAN", "program": "dft", "known_error": "On metals of V to Ni other than oxides and halides in our tests, it told rightly whether a magnet has a net moment or is an antiferromagnet in 82 of 96, made strong magnets' net moments 14% too large on average, and gave moments to 13 of 22 that have no magnetic order. Its competing phases and elements may have used any of our builds. Put on one zero, their energies agreed within 0.13 meV per atom in nine of ten, but about one magnetic run in fifty ended in another state."}, "notes": ["The moments are spins alone, and a site's is that within a sphere whose radius is about 0.4 of its atom's shortest bond.", "A label such as Fe1 counts that element's sites, in the structure's order.", "Moments that are too large can reverse the polarisation's sign, as they do in iron.", "r²SCAN puts the magnetic metals Cr, Fe and Co too low in energy beside many of their compounds, so one that has been made can seem unstable, most of all where that element is among its competing phases.", "In our tests r²SCAN made most magnetic metals' net moments too large, a few by over half. A weak moment can be several times too large, and even a large one may not be real."], "caution": "Some of these results are doubtful; see the notes after them.", "values": {"magnetic_order": "ferromagnetic", "kind_of_order_is_decided_in_this_method": true, "net_moment_μB_per_formula_unit": 4.95, "magnetisation_T": 1.52, "site_moments_μB": {"Fe1": 2.52, "Fe2": 2.72, "Ge": -0.1}, "spin_polarisation_at_fermi_level_percent": -38, "list_of_orders": [{"order": "parallel spins", "energy_meV_per_magnetic_atom": 0}, {"order": "spins opposed in none of the Fe1–Fe2 pairs at 2.51 Å, none of the Fe2–Fe2 pairs at 2.54 Å and half of the Fe1–Fe2 pairs at 2.56 Å", "energy_meV_per_magnetic_atom": 62}, {"order": "spins opposed in none of the Fe1–Fe2 pairs at 2.51 Å, all of the Fe2–Fe2 pairs at 2.54 Å and none of the Fe1–Fe2 pairs at 2.56 Å", "energy_meV_per_magnetic_atom": 77}, {"order": "spins opposed in all of the Fe1–Fe2 pairs at 2.51 Å, none of the Fe2–Fe2 pairs at 2.54 Å and none of the Fe1–Fe2 pairs at 2.56 Å", "energy_meV_per_magnetic_atom": 213}]}, "structure": {"cell": {"a": 6.119, "b": 3.077, "c": 8.095}, "sites": [["Fe", "4c", 0.1064, 0.25, 0.2277], ["Fe", "4c", 0.1125, 0.25, 0.5911], ["Ge", "4c", 0.1749, 0.25, 0.9072]], "relaxed_in": "r²SCAN", "starting_structure": "a calculated one from the Alexandria database"}, "ground_state": {"method": "r²SCAN", "program": "dft", "energy_above_hull_meV_per_atom": 87}, "notes_on_the_results": {"notes": ["By their coarse meshes of k-points, the list's energies can be several meV off.", "The polarisation is averaged over about 0.1 eV, and is negative since it favours the minority spin.", "The crystal's relaxation moved far from the starting structure.", "This is the lowest state found from 25 collinear starts. The list's distances and energies, per Fe, are from rougher runs with fewer k-points, on the structure relaxed from parallel spins. With the two compared states relaxed and with the full k-points, the best other state lies 44 meV per Fe higher. The list leaves out further states, from +95 up.", "The best other state, which lay at +62 meV per Fe in the rougher runs, has relaxed into a structure that differs from the ground state's by a strain of up to 3.7% and shifts of up to 0.10 Å. A start with parallel spins that is relaxed from there reaches no clearly lower form."]}}